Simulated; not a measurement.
{"formula": "GdAuAs2", "space_group": "Pnma", "property": "altermagnetism and spin splitting", "method": {"name": "r²SCAN", "program": "dft", "known_error": "Its classing of a given order agreed with a second analysis for all 137 antiferromagnets in our tests, so it is as sure as the calculated order and structure."}, "notes": ["These values belong to the calculated collinear order, which may well not be the real one, and another order would have others.", "The values leave out spin–orbit coupling.", "The remaining notes are on the crystal's structure and ground state.", "r²SCAN can choose the wrong magnetic order in a metal."], "structure": {"cell": {"a": 20.708, "b": 3.992, "c": 4.069}, "sites": [["Gd", "4c", 0.116, 0.25, 0.2266], ["Au", "4c", 0.2435, 0.25, 0.6637], ["As", "4c", 0.0023, 0.25, 0.6995], ["As", "4c", 0.3443, 0.25, 0.2348]], "relaxed_in": "r²SCAN", "starting_structure": "a calculated one from the Materials Project"}, "values": {"is_altermagnet": false, "largest_spin_moment_within_a_sphere_μB": 7.04, "best_other_order_less_best_altermagnet_meV_per_magnetic_atom": -8.0}, "ground_state": {"method": "r²SCAN", "program": "dft", "energy_above_hull_meV_per_atom": 68, "magnetic_order": "antiferromagnetic"}, "notes_on_the_results": {"notes": ["In the calculated order, spins are parallel out to 3.99 Å, and opposed in all of the Gd–Gd pairs at 4.07 Å and in none at 5.52 Å. The real crystal's pattern can be another.", "It isn't an altermagnet, since a translation takes one spin's atoms to the other's, which makes the two spins' bands the same at every k-point. Of the orders that were searched, the best altermagnet lies 8 meV per Gd higher. That compares the best order of each sort on the structure and k-points of the search's rougher runs, and so leaves out what each gains by relaxing.", "The remaining notes are on the crystal's structure and ground state.", "The crystal's relaxation began in space group Cmce with 16 atoms in the primitive cell, and didn't keep that symmetry."]}}